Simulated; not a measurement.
{"formula": "Ca7Sn2GeN2", "space_group": "Cmmm", "property": "plasma frequency and Fermi velocity", "method": {"name": "r²SCAN", "program": "The DFT code and BoltzTraP2 26.3.1", "known_error": "In our tests on 28 metals, its plasma frequencies missed the measured ones by 13% in the median and were mostly too high, most of all in the magnets Fe and FeSn, at 1.7 and 2.6 times the measured."}, "notes": ["BoltzTraP2 interpolated the bands from 362 irreducible k-points. The sums over the Fermi surface are at 300 K, without spin–orbit coupling. The plasma frequency is Drude's, unscreened. All electrons are taken to have one mean free path λ, which isn't calculated. Correlations that make electrons heavier are left out."], "caution": "Some of these results are doubtful; see the notes after them.", "values": {"plasma_frequency_eV": 1.37, "rms_fermi_velocity_1e5_m_per_s": 4.73, "resistivity_times_mean_free_path_1e-16_ohm_m2": 138, "lowest_plasma_frequency_eV": 0.55, "highest_plasma_frequency_eV": 1.83, "resistivity_times_mean_free_path_along_best_axis_1e-16_ohm_m2": 81.2, "resistivity_times_mean_free_path_along_worst_axis_1e-16_ohm_m2": 544}, "structure": {"cell": {"a": 4.789, "b": 23.941, "c": 4.895}, "sites": [["Ca", "2a", 0, 0, 0], ["Ca", "4i", 0, 0.1967, 0], ["Ca", "4i", 0, 0.4052, 0], ["Ca", "4j", 0, 0.091, 0.5], ["Sn", "4j", 0, 0.2917, 0.5], ["Ge", "2c", 0.5, 0, 0.5], ["N", "4i", 0, 0.1018, 0]], "relaxed_in": "r²SCAN", "starting_structure": "a calculated one from the Open Quantum Materials Database"}, "ground_state": {"method": "r²SCAN", "program": "dft", "energy_above_hull_meV_per_atom": 0, "magnetic_order": "none"}, "notes_on_the_results": {"notes": ["The plasma frequency is 1.83 eV along a, 1.41 along c and 0.55 along b, with a root mean square of 1.37. On their own k-mesh, these sums have 0.075 states per eV and atom at the Fermi level.", "The resistivity times λ is 81.2 × 10⁻¹⁶ Ω m² along a, 131 along c and 544 along b, with a harmonic mean of 138.", "In this method it has few carriers, whose number rests on a slight overlap of the bands, so these figures are only rough."]}, "run_times": {"this_property": ["r²SCAN single point with band energies, 5 runs (12 atoms, 160 k-points): from 7 s (bands at 65 k-points) to 20 s (bands at 320 k-points) on 16 vCPUs (AMD EPYC), summing to 67 s.", "BoltzTraP2, band interpolation and Boltzmann transport, 3 runs (12 atoms, 5 bands): from 3 s (65 irreducible k-points) to 4 s (362 irreducible k-points) on 4 vCPUs (AMD EPYC), summing to 11 s.", "Together these used 19 vCPU-minutes."]}}